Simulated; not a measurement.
{"formula": "C13H14BrCuN3O6", "space_group": "P-1", "property": "relaxed structure and formation energy", "method": {"name": "r²SCAN+rVV10", "program": "dft", "known_error": "On molecular and organic crystals with hydrogen in our tests, none with a Hubbard U, it put 14 formation energies 0.1 eV per atom below their measured enthalpies, and made volumes 5% too small, on average. Its competing phases and elements may have used any of our builds. Put on one zero, their energies agreed within 0.13 meV per atom in nine of ten, but about one magnetic run in fifty ended in another state."}, "notes": ["The hull is built from a list of measured and predicted phases of these elements, in the same method. Most of those were relaxed by a learned potential and then loosely by DFT, which in a few left the potential's cell as it was.", "In our tests the cohesive energies of 22 transition metals missed by 0.4 eV per atom on average, and a compound carries its elements' errors in proportion.", "The formation energy leaves out zero-point energy, which matters with so much hydrogen.", "The cohesive energy is relative to free atoms, and not to free molecules.", "An organic compound can lie far above the hull and still keep, since its bonds change only over high barriers.", "The groups are judged by their atoms' distances, and leave out bonds to metals.", "A label such as N1 counts that element's sites, in the structure's order.", "The formation energy is relative to N₂ molecules, H₂ molecules, fcc Cu, graphite, O₂ molecules and solid Br₂.", "Our list of phases has no other structure of this formula, so none was compared.", "r²SCAN binds monovalent Cu in oxides too weakly against divalent Cu and the metal, by about 0.1 eV for each Cu atom in our test against measurement. So it makes Cu₂O unstable against CuO and Cu, though the real one is stable.", "Without a U, the gap in r²SCAN+rVV10 of a compound with moments on an open d shell can be several times too narrow.", "r²SCAN+rVV10 can choose the wrong magnetic order, or give one to a crystal that really has none."], "caution": "Some of these results are doubtful; see the notes after them.", "structure": {"cell": {"a": 7.538, "b": 8.911, "c": 11.851, "alpha": 107.26, "beta": 103.65, "gamma": 91.65}, "sites": [["N", "2i", 0.0283, 0.3647, 0.3119], ["N", "2i", 0.1757, 0.9289, 0.2455], ["N", "2i", 0.2194, 0.9465, 0.4726], ["H", "2i", -0.0088, 0.7722, 0.4071], ["H", "2i", 0.0532, 0.8354, 0.9404], ["H", "2i", 0.0849, 0.4134, 0.8256], ["H", "2i", 0.1134, 0.3939, 0.0377], ["H", "2i", 0.2022, 0.6995, 0.3968], ["H", "2i", 0.1982, 0.8711, 0.6166], ["H", "2i", 0.2376, 0.0412, 0.1283], ["H", "2i", 0.2327, 0.5536, 0.5838], ["H", "2i", 0.3083, -0.001, 0.8197], ["H", "2i", 0.3139, 0.2781, 0.2874], ["H", "2i", 0.3757, 0.4473, 0.54], ["H", "2i", 0.3721, 0.5493, 0.0425], ["H", "2i", 0.4089, 0.5408, 0.2529], ["H", "2i", 0.4872, 0.6937, 0.623], ["Cu", "2i", 0.3016, 0.092, 0.4], ["C", "2i", 0.0174, 0.315, 0.8411], ["C", "2i", 0.0322, 0.3038, 0.9571], ["C", "2i", 0.06, 0.8247, 0.0297], ["C", "2i", 0.09, 0.8035, 0.259], ["C", "2i", 0.1212, 0.7975, 0.3869], ["C", "2i", 0.1621, 0.9392, 0.1333], ["C", "2i", 0.2508, 0.9658, 0.5882], ["C", "2i", 0.3494, 0.102, 0.6835], ["C", "2i", 0.3701, 0.1003, 0.8046], ["C", "2i", 0.4278, 0.2347, 0.661], ["C", "2i", 0.4511, 0.6457, 0.1194], ["C", "2i", 0.4684, 0.2245, 0.901], ["C", "2i", 0.4722, 0.6405, 0.2367], ["O", "2i", 0.0364, 0.2594, 0.3628], ["O", "2i", 0.0889, 0.5398, 0.6776], ["O", "2i", 0.1383, 0.3743, 0.2482], ["O", "2i", 0.3305, 0.5494, 0.5412], ["O", "2i", 0.4152, 0.2206, 0.3194], ["O", "2i", 0.4138, 0.2466, 0.5522], ["Br", "2i", 0.4971, 0.2236, 0.0644]], "relaxed_in": "r²SCAN+rVV10", "before_relaxation": {"source": "a measured one from the Crystallography Open Database", "space_group": "P-1", "cell": {"a": 7.838, "b": 9.039, "c": 11.988, "alpha": 106.95, "beta": 102.77, "gamma": 93.04}, "sites": [["N", "2i", 0.0287, 0.35, 0.3046], ["N", "2i", 0.1778, 0.9295, 0.2493], ["N", "2i", 0.2191, 0.9455, 0.4733], ["H", "2i", 0.0087, 0.7802, 0.4059], ["H", "2i", 0.0573, 0.8354, 0.9617], ["H", "2i", 0.0703, 0.3956, 0.824], ["H", "2i", 0.0939, 0.3767, 0.0155], ["H", "2i", 0.1876, 0.7126, 0.397], ["H", "2i", 0.2062, 0.8825, 0.6101], ["H", "2i", 0.2268, 0.0214, 0.1284], ["H", "2i", 0.247, 0.566, 0.585], ["H", "2i", 0.3161, 0.0119, 0.8153], ["H", "2i", 0.331, 0.275, 0.297], ["H", "2i", 0.363, 0.467, 0.546], ["H", "2i", 0.3961, 0.5706, 0.0625], ["H", "2i", 0.4273, 0.5622, 0.2546], ["H", "2i", 0.498, 0.722, 0.64], ["Cu", "2i", 0.3004, 0.0921, 0.4009], ["C", "2i", 0.0106, 0.3112, 0.835], ["C", "2i", 0.0245, 0.2998, 0.9485], ["C", "2i", 0.0649, 0.826, 0.0378], ["C", "2i", 0.0933, 0.8046, 0.2622], ["C", "2i", 0.1216, 0.7981, 0.3884], ["C", "2i", 0.165, 0.937, 0.1379], ["C", "2i", 0.2504, 0.9634, 0.587], ["C", "2i", 0.348, 0.0982, 0.6805], ["C", "2i", 0.3679, 0.0967, 0.8003], ["C", "2i", 0.4239, 0.2283, 0.6577], ["C", "2i", 0.4607, 0.6534, 0.1271], ["C", "2i", 0.4619, 0.2183, 0.8931], ["C", "2i", 0.4796, 0.6489, 0.2422], ["O", "2i", 0.0416, 0.2523, 0.3593], ["O", "2i", 0.0916, 0.5689, 0.6933], ["O", "2i", 0.1407, 0.3671, 0.2482], ["O", "2i", 0.3301, 0.5549, 0.5514], ["O", "2i", 0.4072, 0.2205, 0.3202], ["O", "2i", 0.4108, 0.2417, 0.5505], ["Br", "2i", 0.4872, 0.2201, 0.0551]]}}, "values": {"formation_energy_eV_per_atom": -0.267, "energy_above_hull_meV_per_atom": 336, "cohesive_energy_eV_per_atom": 4.74, "band_gap_eV": 1.82, "gap_is_direct": true, "least_direct_gap_eV": 1.82, "density_g_per_cm3": 2.04, "volume_Å3_per_atom": 9.66, "magnetic_order": "ferromagnetic", "kind_of_order_is_decided_in_this_method": false, "net_moment_μB_per_formula_unit": 1.0, "covalent_groups_of_non_metals_per_formula_unit": {"NO3": 1, "C13H10BrN2O": 1, "H2O": 2}, "dimensions_of_bonding": 0, "is_polar": false, "nearest_neighbours_Å": {"H–O": 0.98, "H–C": 1.08, "N–O": 1.25, "N–C": 1.29, "C–O": 1.3, "C–C": 1.37, "Cu–O": 1.9, "C–Br": 1.9}, "neighbours": {"N1": "3 O (2 at 1.25 and 1 at 1.26 Å)", "N2": "2 C at 1.34 Å (120° apart) and 1 Cu at 1.97 Å", "N3": "2 C at 1.29 and 1.46 Å (118° apart) and 1 Cu at 1.92 Å", "H1, H2, H3, H4, H5, H6, H7, H9, H12 and H13": "1 C at 1.08 to 1.10 Å", "H8 and H11": "1 O at 0.98 Å, facing 1 O at 1.75 to 1.86 Å (O–H···O 166 to 168°)", "H10 and H14": "1 O at 1.00 to 1.01 Å, facing 1 O at 1.62 to 1.65 Å (O–H···O 174°)", "Cu": "3 O (1 at 1.90, 1 at 1.98 and 1 at 2.56 Å) and 2 N at 1.92 and 1.97 Å", "C1, C2, C3, C9, C11 and C13": "1 H at 1.08 Å and 2 C at 1.37 to 1.41 Å (C–C–C 119 to 121°)", "C4": "1 N at 1.34 Å and 2 C at 1.39 and 1.50 Å", "C5": "2 H at 1.09 and 1.10 Å (106° apart), 1 N at 1.46 Å and 1 C at 1.50 Å (N–C–C 110°)", "C6 and C7": "1 H at 1.08 to 1.09 Å, 1 N at 1.29 to 1.34 Å and 1 C at 1.38 to 1.43 Å (N–C–C 122 to 125°)", "C8": "3 C (1 at 1.41 and 2 at 1.43 Å)", "C10": "1 O at 1.30 Å and 2 C at 1.41 and 1.43 Å", "C12": "2 C at 1.37 and 1.40 Å (121° apart) and 1 Br at 1.90 Å", "O1": "1 N at 1.25 Å and 1 Cu at 2.56 Å (N–O–Cu 127°)", "O2 and O3": "1 N at 1.25 to 1.26 Å", "O4": "2 H at 0.98 Å (103° apart)", "O5": "2 H at 1.00 and 1.01 Å (105° apart) and 1 Cu at 1.98 Å", "O6": "1 C at 1.30 Å and 1 Cu at 1.90 Å (C–O–Cu 127°)", "Br": "1 C at 1.90 Å"}, "shortest_distances_of_other_pairs_Å": {"Cu–C": 2.81}, "lowest_mixture_of_other_formulas": [{"formula": "NH4HCO3", "space_group": "Pccn", "share_of_atoms": 0.526, "formation_energy_eV_per_atom": -0.965, "structure_is_from": "the Materials Project"}, {"formula": "C", "share_of_atoms": 0.289}, {"formula": "NH4Br", "space_group": "P-43m", "share_of_atoms": 0.158, "formation_energy_eV_per_atom": -0.6, "structure_is_from": "the Materials Project"}, {"formula": "Cu", "share_of_atoms": 0.026}], "energy_above_that_mixture_meV_per_atom": 336}, "measured": ["Measured at 295 K: a = 7.838 Å, b = 9.039 Å, c = 11.988 Å, α = 106.95°, β = 102.77° and γ = 93.04° (Sun et al., Acta Crystallographica E, 2005; COD 2205160). The relaxed volume is 6.5% smaller. In the measured cell, the relaxed fractional coordinates put every atom within 0.29 Å of its measured place."], "notes_on_the_results": {"notes": ["DFT reaches this structure both by itself and after a learned potential has taken the relaxation's first steps. No distortion of lower symmetry was looked for, except any that an order of spins or orbitals brings, so the crystal may be unstable against one.", "The lowest orders that were compared lie within 1 meV per magnetic atom of each other, so in this method the crystal would order only below about 10 K, if at all, unless other pairs of spins couple more strongly.", "Its volume ends 7% smaller than in the measured structure from which it began. The calculation leaves out thermal and zero-point expansion.", "Through its 3 O, N1 shares a corner with 1 Cu. Through its 3 O, Cu shares a corner with 1 N. That count leaves out C and Br.", "The strongest bonds, judged by their lengths, form separate CuC₁₃O₂N₂H₁₂Br, NO₃ and H₂O groups, and the shortest contact between those is H–O at 1.62 Å. Between atoms other than H it is Cu–O at 2.56 Å.", "The magnetic order is undecided, since the lowest states are too close to rank with confidence.", "The band gap is direct, at the zone-boundary point k = (0.5, −0.5, 0). Both edges of the gap belong to the minority spin. The conduction bands are as low at the zone-boundary point k = (0.5, 0, 0), to within 0.01 eV. Here k is in the reciprocal axes of the conventional cell."]}, "run_times": {"relaxation_and_ground_state": ["The learned potential PET-MAD, first guess at the structure, which DFT may not use (76 atoms): 50 s on 4 vCPUs (AMD EPYC).", "r²SCAN+rVV10 single point, 24 runs: from 6 s (76 atoms, 12 k-points, light settings) to 63 s (152 atoms, 8 k-points, spin-polarised, light settings) on 16 vCPUs, summing to 8.8 min.", "r²SCAN+rVV10 relaxation, 4 runs (76 atoms, spin-polarised): from 50 s (18 k-points, 14 steps) to 83 s (60 k-points, 2 steps) on 16 vCPUs, summing to 4.2 min.", "r²SCAN+rVV10 single point with band energies, 2 runs (76 atoms, 60 k-points, spin-polarised): 57 s (bands at 88 k-points) and 91 s (bands at 75 k-points) on 16 vCPUs.", "Together these used 4.2 vCPU-hours."]}}